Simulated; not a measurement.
{"formula": "SrIr2PdGa4", "space_group": "R-3m", "property": "electric field gradients and quadrupole couplings", "method": {"name": "r²SCAN", "program": "our DFT code", "known_error": "These runs use's own PAW data, which differ from the ground state's."}, "notes": ["The gradients are for atoms at rest. Vzz is the tensor's principal value of largest size. A coupling is the size of eQVzz/h, for the isotope's tabulated quadrupole moment Q (Stone, IAEA, INDC(NDS)-0833, 2021). A site's number counts its element's sites in the structure's order.", "Spin–orbit coupling is left out, which can move the gradients at and beside Ir. In our tests it moved some heavy elements' by next to nothing, and Bi's in Bi₂Se₃ by over half."], "caution": "Some of these results are doubtful; see the notes after them.", "structure": {"cell": {"a": 4.253, "c": 27.714}, "sites": [["Sr", "3a", 0, 0, 0], ["Ir", "6c", 0, 0, 0.2281], ["Pd", "3b", 0, 0, 0.5], ["Ga", "6c", 0, 0, 0.1319], ["Ga", "6c", 0, 0, 0.4066]], "relaxed_in": "r²SCAN", "starting_structure": "a calculated one from the Alexandria database"}, "values": {"sites": {"Sr": {"Vzz_1e21_V_per_m2": -0.4, "asymmetry": 0.0, "isotope": "87Sr", "quadrupole_coupling_size_MHz": 2.93, "highest_NQR_line_MHz": 0.488}, "Ir": {"Vzz_1e21_V_per_m2": 1.76, "asymmetry": 0.0, "Vzz_axis": "along c (towards a neighbouring Ga)", "isotope": "191Ir", "quadrupole_coupling_size_MHz": 34.7, "highest_NQR_line_MHz": 17.4}, "Pd": {"Vzz_1e21_V_per_m2": 0.66, "asymmetry": 0.0, "isotope": "105Pd", "quadrupole_coupling_size_MHz": 10.5, "highest_NQR_line_MHz": 3.15}, "Ga1": {"Vzz_1e21_V_per_m2": 4.31, "asymmetry": 0.0, "isotope": "69Ga", "quadrupole_coupling_size_MHz": 17.8, "highest_NQR_line_MHz": 8.91}, "Ga2": {"Vzz_1e21_V_per_m2": 1.66, "asymmetry": 0.0, "isotope": "69Ga", "quadrupole_coupling_size_MHz": 6.86, "highest_NQR_line_MHz": 3.43}}}, "ground_state": {"method": "r²SCAN", "program": "our DFT code", "energy_above_hull_meV_per_atom": 95, "magnetic_order": "none"}, "notes_on_the_results": {"notes": ["At Ir, a coarser mesh of k-points changes the gradient by 8%.", "By Löwdin's projections in our DFT code, Ir's d orbitals hold 8.15 electrons, and dxy + dx²−y² − (dxz + dyz)/2 − dz² is −0.05, with z along the axis of Vzz. These counts move charge from anions to cations, so they compare only between sites with like neighbours, and to about 0.03 electron. A positive imbalance makes Vzz more positive, but uneven p orbitals, which aren't counted, often outweigh it.", "The gradient at Pd is what is left of large parts that cancel. In our repeats of gradients over 0.3 × 10²¹ V/m² that passed our other checks, our DFT code's and VASP's sizes differed by over a quarter at 3 of 36 sites of Pd.", "The gradient at Ir is less sure than the known error says.", "At Sr, Pd, Ga1 and Ga2, a coarser mesh of k-points may change the gradient by up to a quarter, or by 0.04 × 10²¹ V/m² where it is small."]}, "run_times": {"this_property": ["Our DFT code, r²SCAN single point with electric field gradients (8 atoms, 3,267 k-points): 79 s on 4 vCPUs (Intel Xeon).", "Our DFT code, r²SCAN single point with electric field gradients on a coarser k-mesh as a check (8 atoms, 1,350 k-points): 36 s on 4 vCPUs (Intel Xeon).", "Our DFT code, r²SCAN single point (8 atoms, 722 k-points): 25 s on 4 vCPUs (AMD EPYC).", "Together these used 9.3 vCPU-minutes."]}}